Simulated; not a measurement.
{"formula": "SiTe2", "space_group": "Ibam", "property": "orbital make-up of the electronic states", "method": {"name": "r²SCAN+rVV10, with Löwdin's projections of the states", "program": "our DFT code", "known_error": "In our tests on 61 crystals, our DFT code and VASP agreed within 0.05 eV on a centre and 1 point on a share nine times in ten, but another choice of orbitals often changes a share by 10 to 60% of itself, and typically moves a centre by 0.1 eV, or by 0.3 for an early metal's d and 0.7 for a metal's p."}, "notes": ["Our DFT code projects the states on free atoms' orbitals, made orthogonal by Löwdin's method, and our own script averages over energy, so counts and shares are approximate.", "A shell's centre is the mean energy of the middle 80% of its filled states, over all its element's atoms, and its marks are the means around their 10% and 90% points. Its count includes its share of the bonds, so a formally empty shell has one too.", "Energies are from the valence-band top, and states are counted down to −17 eV. A shell may have gaps between its marks, so its centre is a mean and needn't be a level. Weight in a distant band can pull a mark far out, and the centre too.", "The shares of the highest filled and the lowest empty state are means over any states that are degenerate with them. Those within 0.3 eV can differ, since a flatter band nearby can outweigh that state.", "The rest of the states lies in shells that aren't named, such as most elements' outer s, or in no orbital, as between the atoms.", "These states are calculated without spin–orbit coupling, which would split Te 5p, and could mix or swap the make-up of the band edges.", "The remaining notes are on the crystal's structure and ground state.", "The ground state's two gaps alone don't show whether spin–orbit coupling has inverted the bands.", "With spin–orbit coupling a gap in r²SCAN+rVV10 is usually too narrow, unless the bands are inverted, so it needn't be nearer the real one than the gap without."], "caution": "The crystal's structure or ground state is in some doubt; see the notes after the results.", "values": {"filled_shells": {"Si 3p": {"electrons_per_atom": 2.5, "centre_eV": null, "lower_mark_eV": null, "upper_mark_eV": -2.0}, "Te 5s": {"electrons_per_atom": 1.8, "centre_eV": -10.65, "lower_mark_eV": -12.8, "upper_mark_eV": -5.3}, "Te 5p": {"electrons_per_atom": 4.2, "centre_eV": -2.31, "lower_mark_eV": -5.7, "upper_mark_eV": -0.6}}, "shares_within_0.3_eV_of_the_valence_band_top_percent": {"Te 5p": 98, "Si 3p": 1, "the rest": 1}, "shares_within_0.3_eV_of_the_conduction_band_bottom_percent": {"Te 5p": 61, "Si 3p": 3, "the rest": 37}, "shares_of_the_highest_filled_state_percent": {"Te 5p": 99}, "shares_of_the_lowest_empty_state_percent": {"Te 5p": 62, "the rest": 38}}, "structure": {"cell": {"a": 6.791, "b": 9.486, "c": 6.438}, "sites": [["Si", "4a", 0, 0, 0.25], ["Te", "8j", 0.2185, 0.1326, 0]], "relaxed_in": "r²SCAN+rVV10", "starting_structure": "a calculated one from the Alexandria database"}, "ground_state": {"method": "r²SCAN+rVV10", "program": "our DFT code", "energy_above_hull_meV_per_atom": 32, "magnetic_order": "none"}, "notes_on_the_results": {"notes": ["Part of Si 3p lies far down, among the s bands, which pull its lower mark down to −11.4 eV, and can pull its centre too, which comes out at −4.94 eV, so neither is given as a value.", "The remaining notes are on the crystal's structure and ground state.", "The crystal's relaxation moved far from the starting structure.", "The crystal lies 32 meV per atom above another structure of this formula, one built by analogy with a form of SiS₂, in space group P2_1/c, whose strongest bonds, judged by their lengths, form a three-dimensional network.", "In r²SCAN+rVV10, a gap as narrow as this crystal's is often half the real one, or less."]}, "run_times": {"this_property": ["Our DFT code, r²SCAN+rVV10 single point with density of states (6 atoms, 6×6×6 k-mesh, 11×11×11 k-mesh for the density of states): 17 s on 16 vCPUs (AMD EPYC)."]}}